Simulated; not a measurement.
{"material": "amorphous Zn₅₇In₄₃ oxide", "nominal_atomic_percent": {"In": 19.41, "O": 54.85, "Zn": 25.73}, "how_its_cells_were_made": "The learned potential PET-MAD-S 1.6 cooled 6 melts of about 103 atoms (starting temperature 2900 to 3400 K) at 63 to 75 K/ps, with its pressure corrected to DFT's, to 45% of their starting temperature, and then to 300 K in a few ps. VASP, in r²SCAN+rVV10 without spin, then relaxed each glass's atoms and volume at 0 K. Springs kept the hot anions from pairing. So fast a quench leaves more disorder than a real glass has, and the composition may really crystallise or unmix.", "cells": 6, "density": {"method": "The volume that VASP's r²SCAN+rVV10 gave after the learned potential's quench.", "known_error": "It was 4% from the measured density (root mean square) in 45 oxide glasses and dense films.", "g_per_cm3": 6.25}, "thermal_conductivity": {"method": "Calculated by the harmonic theory of Allen and Feldman, in r²SCAN+rVV10 without spin, by our plane-wave PAW DFT code. That relaxed each cell's atoms again at its volume, to 0.003 eV/Å, and found its force constants by perturbation theory, at 500 eV and Γ. They were interpolated to 4×4×4 wavevectors, with the long-ranged forces of the Born charges. A mode's diffusivity sums its couplings to the others by the heat flux, and we gave that sum's delta function a Gaussian's standard deviation of 0.87 to 0.95 meV, which is four spacings of the lower half of the modes. The modes have Bose–Einstein statistics, and the structure is frozen at every temperature. Anharmonicity, the long free paths of sound waves, any electrons' heat and a film's interfaces are left out.", "known_error": "It usually reads low, and it failed its check on films. For about 55 bulk oxide glasses at room temperature, it gave a median 0.8 of the measured value, and 0.65 to 1.1 for eight in ten. About a quarter of those were measured as diffusivities, which we multiplied by our own heat capacities. For 19 oxide and nitride films the median was 0.8 too, but that range was 0.5 to 1.6, and it predicted the changes between one laboratory's films no better than assuming none. In–Zn and In–Ga–Zn oxides read 0.45 to 0.75, and no oxide of Hf or Zr could be checked. Other temperatures are nearly unchecked, and the cold values can be much lower still, as Si₃N₄'s was at 100 K.", "numerical_tests": "In tests on three to fourteen oxide cells each, other k-points, a higher cutoff or HSE06 moved the value at 300 K by under 2%. Twice the atoms moved Al₂O₃'s by 2%, and SiO₂'s by −1 ± 8%. VASP's force constants, with our own sum, agreed within 3% in two cells.", "cautions": ["Some of these results are doubtful; see the notes after them."], "at_300_k_w_per_m_k": 0.783, "its_standard_error_over_the_cells": 0.01, "by_cell_at_300_k_w_per_m_k": {"1": 0.797, "2": 0.83, "3": 0.793, "4": 0.739, "5": 0.795, "6": 0.741}, "thermal_diffusivity_at_300_k_mm2_per_s": 0.298, "by_temperature_w_per_m_k": {"100 K": 0.467, "150 K": 0.597, "200 K": 0.684, "250 K": 0.743, "300 K": 0.783, "400 K": 0.83, "500 K": 0.855, "600 K": 0.869}, "notes_on_the_results": {"cautions": ["In cells 1 and 2, the Bragg reflections are near or over our limit for a glass, so there may be some crystalline order."]}}, "minimum_thermal_conductivity": {"method": "Cahill and Pohl's formula, for comparison, with the speeds of sound from Voigt's averages of VASP's r²SCAN+rVV10 elastic constants. For those a learned potential proposed how the ions follow a strain.", "known_error": "For about 75 oxides and nitrides, the value at 300 K was a median 1.0 times the measured one, and 0.7 to 1.6 for eight in ten. Such cells' Young's moduli average about a fifth under the measured ones, so the speeds are probably a tenth low.", "longitudinal_and_transverse_speeds_km_per_s": [5.04, 2.46], "at_300_k_w_per_m_k": 0.91, "at_high_temperature_w_per_m_k": 1.0}, "thermodynamics": {"method": "Our harmonic sums over the same r²SCAN+rVV10 modes of our DFT code, at constant volume.", "known_error": "They weren't checked against measurements. They leave out anharmonicity, expansion, the glass transition and the configurational entropy.", "heat_capacity_j_per_g_k": {"100 K": 0.199, "150 K": 0.282, "200 K": 0.344, "250 K": 0.389, "300 K": 0.42, "400 K": 0.457, "500 K": 0.478, "600 K": 0.49}, "vibrational_entropy_at_300_k_j_per_k_and_mole_of_atoms": 23.4, "zero_point_energy_mev_per_atom": 58.0}, "vibrations": {"method": "Our sums over the same harmonic r²SCAN+rVV10 modes and Allen–Feldman diffusivities of our DFT code, with the cells pooled. A participation ratio is 1 where all atoms share a mode's energy equally.", "known_error": "They weren't checked against measurements. In four cells of various glasses, VASP's wavenumbers agreed within about 5 cm⁻¹ (root mean square). So small a cell describes the lowest band poorly, and overstates a localised mode's participation ratio.", "columns": ["per cent of the modes", "their mean diffusivity in mm²/s", "per cent of the conductivity at 300 K", "their mean participation ratio at Γ", "per cent of the infrared intensity at Γ, by the Born charges of every cell"], "by_wavenumber_per_cm": {"0 to 50": [2.0, 0.792, 6.7, 0.21, 0.2], "50 to 100": [11.4, 0.43, 20.1, 0.31, 1.5], "100 to 150": [14.0, 0.389, 21.9, 0.34, 2.4], "150 to 200": [9.9, 0.364, 14.1, 0.37, 3.7], "200 to 250": [8.3, 0.249, 7.9, 0.36, 4.6], "250 to 300": [6.6, 0.158, 3.8, 0.29, 9.5], "300 to 350": [6.1, 0.174, 3.6, 0.23, 14.4], "350 to 400": [6.6, 0.216, 4.6, 0.23, 18.6], "400 to 450": [7.0, 0.237, 4.9, 0.25, 17.0], "450 to 500": [7.1, 0.24, 4.7, 0.25, 11.2], "500 to 550": [7.0, 0.218, 3.9, 0.25, 7.7], "550 to 600": [6.3, 0.179, 2.6, 0.2, 4.3], "600 to 650": [5.3, 0.113, 1.2, 0.12, 3.2], "650 to 700": [2.1, 0.044, 0.2, 0.04, 1.1], "700 to 750": [0.4, 0.015, 0.0, 0.02, 0.4], "750 to 800": [0.1, 0.006, 0.0, 0.01, 0.1]}}, "dielectric_response": {"method": "Perturbation theory in r²SCAN+rVV10 by our DFT code, on a shifted 2×2×2 mesh, with the ions' part from the harmonic modes at Γ. One soft mode can dominate that part in a cell, so these are medians over every cell.", "known_error": "These weren't themselves checked against measurements. In 356 oxide cells both constants were a median 2% above those of a method in VASP, whose static constant erred by about 25% against measured oxides. That one was 1.6 to 1.8 times too high for five of nine films with much La or Zr, and only 0.4 to 0.6 of the four highest measured constants, those of Nb₂O₅, SrTa₂O₆, LaLuO₃ and a bismuth borate.", "electronic_dielectric_constant": 4.55, "static_dielectric_constant": 15.3, "mean_born_charges_e": {"In": 3.18, "O": -2.13, "Zn": 2.13}}, "run_times": ["r²SCAN+rVV10 relaxation, perturbation theory with a field and Allen–Feldman sums in our DFT code, 6 runs (102 to 104 atoms): 642 to 932 s each on 16 vCPUs (AMD EPYC)."]}